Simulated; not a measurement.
{"material": "CuAu(101) on MoC(10−10) (tungsten carbide structure)", "family": "metal films on conducting carbides and nitrides", "design": {"metal": "CuAu(101)", "substrate": "MoC(10-10)"}, "interface": "CuAu(101) on MoC(10−10) (tungsten carbide structure)", "metal_structure": "L1₀", "model": "A clean film on a clean face, at 0 K. It is strained to a common cell with at least six of its atoms to a layer, and never to a smaller one or a multiple of that, even where the two lattices match, so it usually meets the face at many different sites. The work of adhesion is the work to part them, or twice the metal's surface energy if that is less. The contact angle follows from it by the Young–Dupré equation.", "method": "r²SCAN+rVV10 with PAW at 450 eV, in the DFT code. The learned potential PET-MAD searched for the face's reconstruction and the film's placing, and DFT relaxed the lowest that it found, with the ceramic's lower half held and the film's outer layers rigid. There is no dipole correction. Each material's crystal and surface energy, and an insulator's band edges, were calculated once beforehand, and aren't among this design's timed runs.", "check_against_measurements": {"summary": "The work of adhesion was compared with published wetting, mostly read at second hand (Samsonov 1980, Xiao 1996, Nicholas 1998, Frage 2002, and others). Nearly all is of liquid drops, whose works were divided by 0.78, the median ratio of the liquids' measured tensions to the calculated surface energies. Only six pairs on these crystals were scored, too few for a verdict. Changes between Ag, Cu, Co and Ni on TiN were 0.89 J/m² off, against 1.68 for predicting none. The one change of substrate was 2.7 J/m² off, against a single doubtful angle for Co on ZrN, so the least change is supported only for a change of metal. On TiN and TiC, Ag, Cu, Co and Sn came out 0.5 to 1.2 J/m² too high. Pairs that reacted in the laboratory or were disputed were left out, though some are allowed here, such as Co on TiC. The angle was not scored, and the height is unchecked. Those six are all on the rock salt structure. Two that were found later, Cu on Mo₂C and Ag on Ti₂SnC, were missed by 0.1 and 0.2 J/m². The second was calculated to wet fully, so its value is just twice silver's surface energy. The other structures are unchecked, as are films of Sb, Bi and compounds.", "properties": {"work of adhesion": {"bar": "missed, with an error in a change of 1.30 J/m² where at most 0.45 was allowed, on 4 independent changes where 8 were needed", "least_change_taken_as_resolved": "1.5 J/m²"}}}, "warnings": ["The film is perfectly ordered, and none of its elements is let gather at a face. Its contact angle is only formal."], "work_of_adhesion_J_per_m2": 2.81, "work_to_part_J_per_m2": 2.97, "work_to_part_before_sides_relax_J_per_m2": 3.33, "work_to_part_by_PET_MAD_J_per_m2": 2.25, "given_back_as_sides_relax_J_per_m2": {"film": 0.19, "ceramic": 0.18}, "contact_angle_degrees": 0, "metal_surface_energy_J_per_m2": 1.41, "ceramic_surface_energy_mean_of_both_faces_J_per_m2": 3.73, "first_layer_above_highest_ceramic_atom_angstrom": 1.82, "first_layer_to_nearest_ceramic_atom": {"Au–Mo": {"least_angstrom": 2.92, "mean_angstrom": 3.02, "film_atoms": 5, "film_atoms_near_the_least": 5, "near_means_within_angstrom": 0.35}, "Au–C": {"least_angstrom": 2.12, "mean_angstrom": 2.32, "film_atoms": 5, "film_atoms_near_the_least": 4, "near_means_within_angstrom": 0.35}, "Cu–Mo": {"least_angstrom": 2.65, "mean_angstrom": 2.76, "film_atoms": 5, "film_atoms_near_the_least": 4, "near_means_within_angstrom": 0.35}, "Cu–C": {"least_angstrom": 1.93, "mean_angstrom": 2.08, "film_atoms": 5, "film_atoms_near_the_least": 5, "near_means_within_angstrom": 0.35}}, "in_the_top_angstrom_of_a_cell_of_the_bare_face": "1 C and 1 Mo", "area_angstrom2": 65.4, "film_principal_strains": [0.0562, -0.04], "angle_as_laid_between_film_shortest_in_plane_bond_and_face_shortest_repeat_degrees": 0.0, "k_mesh": [5, 2, 1], "crystals": ["MoC is indexed in P-6m2, with a = 2.906 Å, c = 2.815 Å, as DFT relaxed it. It started from the Materials Project's entry mp-2305, which PET-MAD relaxed first.", "CuAu is indexed in P4/mmm, with a = 2.845 Å, c = 3.533 Å, as DFT relaxed it. It started from the Crystallography Open Database's entry 9004223, which PET-MAD relaxed first."], "structure_relaxed_by_PET_MAD": {"cell_angstrom": [[0.0, -5.63, 0.0], [11.624, -2.815, 0.0], [0.0, 0.0, 27.888]], "elements": ["Mo", "Mo", "Mo", "Mo", "Mo", "Mo", "Mo", "Mo", "C", "C", "C", "C", "C", "C", "C", "C", "Mo", "Mo", "Mo", "Mo", "Mo", "Mo", "Mo", "Mo", "C", "C", "C", "C", "C", "C", "C", "C", "Mo", "Mo", "Mo", "Mo", "Mo", "Mo", "Mo", "Mo", "C", "C", "C", "C", "C", "C", "C", "C", "Mo", "Mo", "Mo", "Mo", "Mo", "Mo", "Mo", "Mo", "C", "C", "C", "C", "C", "C", "C", "C", "Cu", "Cu", "Cu", "Cu", "Cu", "Au", "Au", "Au", "Au", "Au", "Cu", "Cu", "Cu", "Cu", "Cu", "Au", "Au", "Au", "Au", "Au", "Cu", "Cu", "Cu", "Cu", "Cu", "Au", "Au", "Au", "Au", "Au", "Cu", "Cu", "Cu", "Cu", "Cu", "Au", "Au", "Au", "Au", "Au"], "positions_angstrom": [[7.27, -4.221, 5.885], [4.364, -4.221, 5.885], [1.458, -4.221, 5.885], [7.27, -7.036, 5.885], [4.364, -1.406, 5.885], [1.458, -1.406, 5.885], [10.176, -4.221, 5.885], [10.176, -7.036, 5.885], [5.816, -2.814, 5.5], [2.91, -2.814, 5.5], [0.004, -2.814, 5.5], [5.816, -5.629, 5.5], [2.91, -5.629, 5.5], [0.004, -5.629, 5.5], [8.722, -2.814, 5.5], [8.722, -5.629, 5.5], [8.718, -5.63, 8.004], [5.812, -5.63, 8.004], [2.906, -5.63, 8.004], [8.718, -2.815, 8.004], [5.812, -2.815, 8.004], [2.906, -2.815, 8.004], [0.0, -2.815, 8.004], [0.0, -0.0, 8.004], [7.265, -4.222, 8.832], [4.359, -4.222, 8.832], [1.453, -4.222, 8.832], [7.265, -7.037, 8.832], [4.359, -1.408, 8.832], [1.453, -1.408, 8.832], [10.171, -4.222, 8.832], [10.171, -7.037, 8.832], [7.263, -5.627, 10.52], [4.362, -5.628, 10.51], [1.45, -5.629, 10.499], [7.264, -2.812, 10.521], [4.361, -2.814, 10.509], [1.454, -2.815, 10.495], [10.164, -5.629, 10.512], [10.163, -2.814, 10.512], [5.813, -4.225, 11.358], [2.912, -4.229, 11.337], [11.615, -7.045, 11.332], [5.811, -7.03, 11.347], [2.91, -1.413, 11.328], [11.617, -4.221, 11.327], [8.712, -4.225, 11.356], [8.712, -7.04, 11.366], [8.714, -5.618, 13.061], [5.806, -5.636, 13.057], [2.895, -5.63, 13.034], [8.717, -2.813, 13.062], [5.804, -2.813, 13.038], [2.899, -2.812, 13.03], [11.639, -5.629, 13.014], [11.626, -8.447, 13.042], [7.243, -4.204, 13.806], [4.353, -4.248, 13.825], [1.446, -4.217, 13.681], [7.262, -7.037, 13.783], [4.328, -1.424, 13.742], [1.447, -1.402, 13.656], [10.2, -4.244, 13.746], [10.164, -7.02, 13.8], [8.495, -7.124, 15.425], [17.374, -12.415, 15.409], [12.994, -9.633, 15.579], [10.52, -11.212, 15.434], [15.311, -8.056, 15.614], [10.657, -8.491, 15.903], [8.201, -10.0, 15.891], [15.271, -10.796, 15.874], [12.938, -12.436, 15.831], [17.677, -9.432, 15.858], [9.417, -9.31, 18.066], [18.668, -13.835, 17.998], [14.036, -11.55, 18.041], [11.727, -7.573, 18.054], [16.374, -9.842, 18.055], [9.398, -12.064, 17.815], [18.714, -10.992, 17.908], [14.035, -8.703, 17.884], [11.724, -10.409, 17.827], [16.368, -12.639, 17.881], [7.919, -6.899, 20.172], [17.218, -11.403, 20.172], [12.568, -9.151, 20.172], [10.244, -10.84, 20.172], [14.893, -13.092, 20.172], [10.244, -8.025, 20.172], [7.919, -9.714, 20.172], [14.893, -10.277, 20.172], [12.568, -11.966, 20.172], [17.218, -8.588, 20.172], [8.834, -8.45, 22.388], [18.133, -12.954, 22.388], [13.483, -10.702, 22.388], [11.158, -12.39, 22.388], [15.808, -9.013, 22.388], [8.834, -11.264, 22.388], [18.133, -10.139, 22.388], [13.483, -7.887, 22.388], [11.158, -9.576, 22.388], [15.808, -11.828, 22.388]]}, "structure_relaxed_by_DFT": {"cell_angstrom": [[0.0, -5.63, 0.0], [11.624, -2.815, 0.0], [0.0, 0.0, 27.888]], "elements": ["Mo", "Mo", "Mo", "Mo", "Mo", "Mo", "Mo", "Mo", "C", "C", "C", "C", "C", "C", "C", "C", "Mo", "Mo", "Mo", "Mo", "Mo", "Mo", "Mo", "Mo", "C", "C", "C", "C", "C", "C", "C", "C", "Mo", "Mo", "Mo", "Mo", "Mo", "Mo", "Mo", "Mo", "C", "C", "C", "C", "C", "C", "C", "C", "Mo", "Mo", "Mo", "Mo", "Mo", "Mo", "Mo", "Mo", "C", "C", "C", "C", "C", "C", "C", "C", "Cu", "Cu", "Cu", "Cu", "Cu", "Au", "Au", "Au", "Au", "Au", "Cu", "Cu", "Cu", "Cu", "Cu", "Au", "Au", "Au", "Au", "Au", "Cu", "Cu", "Cu", "Cu", "Cu", "Au", "Au", "Au", "Au", "Au", "Cu", "Cu", "Cu", "Cu", "Cu", "Au", "Au", "Au", "Au", "Au"], "positions_angstrom": [[7.27, -4.221, 5.885], [4.364, -4.221, 5.885], [1.458, -4.221, 5.885], [7.27, -7.036, 5.885], [4.364, -1.406, 5.885], [1.458, -1.406, 5.885], [10.176, -4.221, 5.885], [10.176, -7.036, 5.885], [5.816, -2.814, 5.5], [2.91, -2.814, 5.5], [0.004, -2.814, 5.5], [5.816, -5.629, 5.5], [2.91, -5.629, 5.5], [0.004, -5.629, 5.5], [8.722, -2.814, 5.5], [8.722, -5.629, 5.5], [8.718, -5.63, 8.004], [5.812, -5.63, 8.004], [2.906, -5.63, 8.004], [8.718, -2.815, 8.004], [5.812, -2.815, 8.004], [2.906, -2.815, 8.004], [0.0, -2.815, 8.004], [0.0, -0.0, 8.004], [7.265, -4.222, 8.832], [4.359, -4.222, 8.832], [1.453, -4.222, 8.832], [7.265, -7.037, 8.832], [4.359, -1.408, 8.832], [1.453, -1.408, 8.832], [10.171, -4.222, 8.832], [10.171, -7.037, 8.832], [7.264, -5.632, 10.529], [4.363, -5.632, 10.52], [1.451, -5.634, 10.513], [7.266, -2.817, 10.531], [4.362, -2.818, 10.52], [1.453, -2.821, 10.51], [10.163, -5.633, 10.522], [10.163, -2.817, 10.524], [5.811, -4.224, 11.363], [2.91, -4.23, 11.349], [11.615, -7.046, 11.35], [5.813, -7.034, 11.352], [2.908, -1.42, 11.337], [11.617, -4.225, 11.34], [8.716, -4.227, 11.36], [8.716, -7.041, 11.37], [8.714, -5.629, 13.044], [5.807, -5.641, 13.039], [2.897, -5.646, 13.014], [8.712, -2.824, 13.046], [5.808, -2.817, 13.025], [2.903, -2.83, 13.015], [11.634, -5.639, 13.005], [11.621, -8.455, 13.03], [7.244, -4.211, 13.777], [4.361, -4.26, 13.808], [1.449, -4.225, 13.671], [7.263, -7.038, 13.762], [4.333, -1.438, 13.706], [1.448, -1.405, 13.617], [10.201, -4.25, 13.73], [10.147, -7.028, 13.803], [8.503, -7.117, 15.412], [17.367, -12.416, 15.404], [13.042, -9.505, 15.518], [10.484, -11.18, 15.408], [15.28, -7.99, 15.582], [10.646, -8.483, 15.82], [8.189, -9.979, 15.806], [15.296, -10.751, 15.784], [12.906, -12.343, 15.764], [17.694, -9.442, 15.771], [9.459, -9.377, 17.992], [18.708, -13.883, 17.926], [14.084, -11.595, 17.967], [11.777, -7.625, 17.979], [16.423, -9.882, 17.986], [9.449, -12.094, 17.773], [18.763, -11.014, 17.803], [14.086, -8.724, 17.811], [11.783, -10.428, 17.724], [16.408, -12.652, 17.822], [7.913, -6.877, 20.066], [17.212, -11.38, 20.066], [12.563, -9.129, 20.066], [10.238, -10.818, 20.066], [14.888, -13.069, 20.066], [10.238, -8.003, 20.066], [7.913, -9.692, 20.066], [14.888, -10.254, 20.066], [12.563, -11.944, 20.066], [17.212, -8.566, 20.066], [8.828, -8.427, 22.282], [18.127, -12.931, 22.282], [13.477, -10.679, 22.282], [11.153, -12.368, 22.282], [15.802, -8.99, 22.282], [8.828, -11.242, 22.282], [18.127, -10.116, 22.282], [13.478, -7.864, 22.282], [11.153, -9.553, 22.282], [15.802, -11.805, 22.282]]}, "work_of_adhesion_is_capped": "The calculated work to part is larger than the metal's own work of cohesion, so the work of adhesion is the latter. The work to part is the interface's, and a margin of under about 0.1 J/m² doesn't settle which would break first.", "run_times": ["search of a film's placings with PET-MAD (104 atoms): 59 s on 16 vCPUs (AMD EPYC).", "r²SCAN+rVV10 relaxation of a slab, 5 runs (40 to 104 atoms): 86 to 357 s each on 16 vCPUs (AMD EPYC, Intel Xeon)."]}